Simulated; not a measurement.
{"formula": "ScCrC2", "space_group": "P6_3/mmc", "property": "electron–phonon coupling and superconductivity", "method": {"name": "An attempt at harmonic phonons and their coupling to the electrons by linear response in r²SCAN, without spin–orbit coupling, and then at the isotropic Eliashberg equations, with an assumed μ* of 0.13, the conventional value (arXiv:cond-mat/9604124), which we take at the phonons' root mean square energy", "program": "dft", "known_error": "In our tests on 39 superconductors it gave 0.3 to 5.5 times the measured transition temperature, and typically 1.3 times, on 20 its λ was typically 1.5 times the value inferred from experiment, and a few metals that hardly superconduct, or don't, got transitions of up to 12 K."}, "notes": ["In our test, V and two compounds of Ni got three to five times their measured transitions, and other crystals that are rich in V, Cr or Ni may too.", "The remaining notes are on the crystal's structure and ground state.", "r²SCAN puts the magnetic metals Cr, Fe and Co too low in energy beside many of their compounds, so one that has been made can seem unstable, most of all where that element is among its competing phases.", "r²SCAN can give a metal moments that are too large, or that the real one lacks, and can choose the wrong order."], "caution": "Some of these results are doubtful; see the notes after them.", "values": {"electron_phonon_coupling_lambda": null, "superconducting_temperature_K": null}, "structure": {"cell": {"a": 3.266, "c": 9.005}, "sites": [["Sc", "2a", 0, 0, 0], ["Cr", "2c", "1/3", "2/3", 0.25], ["C", "4f", "1/3", "2/3", 0.6652]], "relaxed_in": "r²SCAN", "starting_structure": "a calculated one from the Materials Project"}, "ground_state": {"method": "r²SCAN", "program": "dft", "energy_above_hull_meV_per_atom": 1, "magnetic_order": "antiferromagnetic"}, "notes_on_the_results": {"notes": ["No value is given. The ground state has moments, which a run in PBEsol didn't keep, and this calculation is of the crystal without them.", "The run's numbers follow all the same. They may be far off.", "The DFT code relaxed the crystal again in r²SCAN, where its volume is 1.6% smaller. Linear response gave its harmonic phonons and their coupling to the electrons, on a mesh that stands for a supercell 13 Å wide. The electrons' smearing of 0.4 eV, with which the phonons were calculated, can hide a weak charge-density wave. For the sums over the Fermi surface, the phonons and their coupling were interpolated onto a much denser mesh.", "Coupling: λ = 0.47, with 0.42 states per eV per atom at r²SCAN's Fermi level. The phonons that couple have a logarithmic mean of 32.9 meV and a root mean square of 45.6 meV, so λ⟨ω²⟩ = 967 meV². That product goes inversely as the mass of the atoms that move, so it weighs light atoms most, and compares the strength of scattering only between crystals of like masses. The highest phonon is 112.9 meV.", "Phonons under 29.2 meV give half of λ. By wavevector, the 35% of the zone that couples most strongly gives half. The three lowest of the 24 branches give 43%. By the atoms that move, Sc gives 0.08, Cr gives 0.22 and C gives 0.16.", "Transition: the isotropic Eliashberg equations give 1.6 K with an assumed repulsion of μ* = 0.13 at the phonons' root mean square energy, 3.0 K with 0.10 and 0.76 K with 0.16. McMillan's formula gives 1.9 K, and Allen and Dynes's 2.0 K.", "The anisotropic equations, which let the gap vary over the Fermi surface as it can in a clean crystal, and follow the density of states away from the Fermi level, give 2.0 K. At a quarter of that temperature, the middle 90% of the states at the Fermi level have gaps of 0.20 to 0.36 meV, a spread of 59% of their mean.", "The coupling makes the electrons 1 + λ = 1.47 times as heavy, and with that their heat capacity over the temperature is γ = 5.83 mJ/(mol K²) per formula unit. The bands alone give a plasma energy of E = 5.3 eV and a Fermi speed of v = 0.51 × 10⁶ m/s, in the mean over directions. Without defects, the London penetration depth is then ħc√(1 + λ)/E = 45 nm. Mitrović's fit gives a superconducting gap of Δ = 0.248 meV for the isotropic transition, and so a coherence length of ħv/(πΔ(1 + λ)) = 294 nm.", "With an eighth of the points on the mesh for the Fermi surface, λ comes out 4% higher, and the transition 0.4 K higher. The full mesh's density of states is within 3% of the converged one. The phonons' own mesh wasn't refined."]}, "run_times": {"this_property": ["r²SCAN single point, 2 runs (8 atoms): 5 s (147 k-points) and 12 s (1,350 k-points) on 4 vCPUs (AMD EPYC).", "r²SCAN relaxation (8 atoms, 576 k-points, 6 steps): 14 s on 4 vCPUs (AMD EPYC).", "r²SCAN relaxation (8 atoms, 1,350 k-points, 5 steps): 6 s on 16 vCPUs (AMD EPYC).", "r²SCAN DFPT electron–phonon coupling with its ground state, Boltzmann resistivity and Eliashberg equations (8 atoms, 864 k-points, 32-point q-mesh, 10,976-point fine k- and q-mesh): 44 min on 60 vCPUs (Intel Xeon).", "Together these used 44 vCPU-hours."]}}